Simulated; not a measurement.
{"formula": "C17H16ClN2O2P", "space_group": "P-1", "property": "relaxed structure and formation energy", "method": {"name": "r²SCAN+rVV10", "program": "dft", "known_error": "On molecular and organic crystals with hydrogen in our tests, none with a Hubbard U, it put 14 formation energies 0.1 eV per atom below their measured enthalpies, and made volumes 5% too small, on average. Its competing phases and elements may have used any of our builds. Put on one zero, their energies agreed within 0.13 meV per atom in nine of ten, but about one magnetic run in fifty ended in another state."}, "notes": ["The hull is built from a list of measured and predicted phases of these elements, in the same method. Most of those were relaxed by a learned potential and then loosely by DFT, which in a few left the potential's cell as it was.", "The formation energy leaves out zero-point energy, which matters with so much hydrogen, and in our tests those of compounds rich in N–H bonds lay 0.06 to 0.19 eV per atom below their measured enthalpies.", "The cohesive energy is relative to free atoms, and not to free molecules.", "An organic compound can lie far above the hull and still keep, since its bonds change only over high barriers.", "The groups are judged by their atoms' distances, and leave out bonds to metals.", "A label such as C1 counts that element's sites, in the structure's order.", "The formation energy is relative to graphite, H₂ molecules, black P (measured enthalpies usually start from red P or else from white P, which lies higher), O₂ molecules, N₂ molecules and Cl₂ molecules.", "Our list of phases has no other structure of this formula, so none was compared.", "In a crystal of molecules, the gap in r²SCAN+rVV10 was typically 35 to 45% narrower than by G₀W₀ in our tests."], "values": {"formation_energy_eV_per_atom": -0.193, "energy_above_hull_meV_per_atom": 205, "cohesive_energy_eV_per_atom": 5.03, "band_gap_eV": 2.85, "gap_is_direct": false, "least_direct_gap_eV": 2.96, "density_g_per_cm3": 1.45, "volume_Å3_per_atom": 10.16, "magnetic_order": "none", "covalent_groups_of_non_metals_per_formula_unit": {"C12H10O2P": 1, "C5H6ClN2": 1}, "dimensions_of_bonding": 0, "is_polar": false, "nearest_neighbours_Å": {"H–N": 1.02, "C–H": 1.08, "C–N": 1.32, "C–C": 1.37, "P–O": 1.51, "C–Cl": 1.72}, "neighbours": {"C1, C3, C4, C5, C6, C7, C8, C13, C14, C15, C16 and C17": "1 H at 1.08 to 1.09 Å and 2 C at 1.37 to 1.42 Å (C–C–C 120 to 121°)", "C2 and C9": "2 C at 1.40 Å (119° apart) and 1 P at 1.81 to 1.82 Å", "C10": "2 C at 1.37 and 1.41 Å (119° apart) and 1 Cl at 1.72 Å", "C11": "2 N at 1.32 and 1.36 Å and 1 C at 1.42 Å", "C12": "1 H at 1.08 Å, 1 N at 1.35 Å and 1 C at 1.37 Å (N–C–C 120°)", "H1, H2, H3, H6, H7, H8, H9, H10, H11, H12, H13, H15 and H16": "1 C at 1.08 to 1.09 Å", "H4 and H5": "1 N at 1.02 to 1.03 Å, facing 1 O at 1.78 to 1.83 Å (N–H···O 158 to 176°)", "H14": "1 N at 1.07 Å, facing 1 O at 1.53 Å (N–H···O 173°)", "P": "2 O at 1.51 Å (118° apart) and 2 C at 1.81 and 1.82 Å", "O1 and O2": "1 P at 1.51 Å", "N1": "2 H at 1.02 and 1.03 Å (117° apart) and 1 C at 1.32 Å", "N2": "1 H at 1.07 Å and 2 C at 1.35 and 1.36 Å (C–N–C 123°)", "Cl": "1 C at 1.72 Å"}, "lowest_mixture_of_other_formulas": [{"formula": "C", "share_of_atoms": 0.377}, {"formula": "CH4", "space_group": "I-43m", "share_of_atoms": 0.294, "formation_energy_eV_per_atom": -0.258, "structure_is_from": "the Materials Project"}, {"formula": "NH4Cl", "space_group": "P-43m", "share_of_atoms": 0.154, "formation_energy_eV_per_atom": -0.706, "structure_is_from": "the Materials Project"}, {"formula": "(NH4)4P4O12", "space_group": "Cmce", "share_of_atoms": 0.154, "formation_energy_eV_per_atom": -1.334, "structure_is_from": "the Materials Project"}, {"formula": "PN2H", "space_group": "P2_12_12_1", "share_of_atoms": 0.017, "formation_energy_eV_per_atom": -0.521, "structure_is_from": "the Materials Project"}, {"formula": "P", "share_of_atoms": 0.004}], "energy_above_that_mixture_meV_per_atom": 205}, "structure": {"cell": {"a": 6.846, "b": 8.45, "c": 14.235, "alpha": 83.11, "beta": 81.22, "gamma": 77.93}, "sites": [["C", "2i", 0.0138, 0.2682, 0.0146], ["C", "2i", 0.0516, 0.0894, 0.1592], ["C", "2i", 0.1271, 0.1966, 0.0871], ["C", "2i", 0.1384, 0.9454, 0.8432], ["C", "2i", 0.1568, 0.6735, 0.242], ["C", "2i", 0.1737, 0.7689, 0.9879], ["C", "2i", 0.2245, 0.5138, 0.2199], ["C", "2i", 0.2491, 0.8768, 0.9169], ["C", "2i", 0.2872, 0.7841, 0.225], ["C", "2i", 0.3057, 0.6784, 0.5559], ["C", "2i", 0.3639, 0.1703, 0.4851], ["C", "2i", 0.3754, 0.7406, 0.6257], ["C", "2i", 0.4243, 0.4623, 0.1819], ["C", "2i", 0.4013, 0.694, 0.4615], ["C", "2i", 0.4367, 0.2304, 0.5589], ["C", "2i", 0.444, 0.4294, 0.8343], ["C", "2i", 0.4874, 0.7314, 0.1863], ["H", "2i", 0.0018, 0.7126, 0.2733], ["H", "2i", 0.0715, 0.3531, 0.9595], ["H", "2i", 0.1232, 0.4284, 0.2327], ["H", "2i", 0.1267, 0.0807, 0.5645], ["H", "2i", 0.1577, 0.0596, 0.4421], ["H", "2i", 0.2013, 0.0252, 0.7865], ["H", "2i", 0.2612, 0.7135, 0.0448], ["H", "2i", 0.2739, 0.2246, 0.0887], ["H", "2i", 0.3061, 0.7377, 0.6992], ["H", "2i", 0.288, 0.4715, 0.8631], ["H", "2i", 0.3629, 0.2152, 0.6314], ["H", "2i", 0.3455, 0.6477, 0.4052], ["H", "2i", 0.3954, 0.9065, 0.9178], ["H", "2i", 0.4168, 0.1398, 0.3377], ["H", "2i", 0.4114, 0.1829, 0.8273], ["H", "2i", 0.477, 0.337, 0.1663], ["P", "2i", 0.1958, 0.9925, 0.2539], ["O", "2i", 0.0548, 0.99, 0.3464], ["O", "2i", 0.3762, 0.0715, 0.2497], ["N", "2i", 0.2087, 0.0955, 0.4988], ["N", "2i", 0.4628, 0.1883, 0.3954], ["Cl", "2i", 0.1032, 0.5824, 0.5847]], "relaxed_in": "r²SCAN+rVV10", "before_relaxation": {"source": "a measured one from the Crystallography Open Database", "space_group": "P-1", "cell": {"a": 6.927, "b": 8.613, "c": 14.335, "alpha": 83.3, "beta": 81.57, "gamma": 80.25}, "sites": [["C", "2i", 0.0279, 0.2541, 0.0208], ["C", "2i", 0.0507, 0.0812, 0.1647], ["C", "2i", 0.1355, 0.1808, 0.0928], ["C", "2i", 0.1419, 0.9451, 0.8353], ["C", "2i", 0.1572, 0.6741, 0.2426], ["C", "2i", 0.1646, 0.7722, 0.9792], ["C", "2i", 0.2251, 0.5232, 0.2196], ["C", "2i", 0.2495, 0.8718, 0.9072], ["C", "2i", 0.2767, 0.7886, 0.2254], ["C", "2i", 0.3176, 0.6804, 0.5538], ["C", "2i", 0.3585, 0.168, 0.4826], ["C", "2i", 0.3837, 0.7408, 0.6228], ["C", "2i", 0.4112, 0.4826, 0.1804], ["C", "2i", 0.4133, 0.6967, 0.462], ["C", "2i", 0.4281, 0.2285, 0.5557], ["C", "2i", 0.4665, 0.4079, 0.837], ["C", "2i", 0.4672, 0.7459, 0.185], ["H", "2i", 0.0274, 0.6995, 0.2706], ["H", "2i", 0.0847, 0.3208, 0.9727], ["H", "2i", 0.1406, 0.4479, 0.2313], ["H", "2i", 0.1416, 0.0805, 0.5511], ["H", "2i", 0.1705, 0.0571, 0.4483], ["H", "2i", 0.1987, 0.0118, 0.7871], ["H", "2i", 0.2367, 0.7231, 0.0273], ["H", "2i", 0.2644, 0.1984, 0.0928], ["H", "2i", 0.3181, 0.7323, 0.6842], ["H", "2i", 0.3365, 0.4361, 0.864], ["H", "2i", 0.3637, 0.2168, 0.6171], ["H", "2i", 0.3683, 0.6563, 0.4132], ["H", "2i", 0.3783, 0.8894, 0.9072], ["H", "2i", 0.4157, 0.1508, 0.3499], ["H", "2i", 0.4476, 0.1794, 0.8278], ["H", "2i", 0.4564, 0.3795, 0.1651], ["P", "2i", 0.1871, 0.9861, 0.257], ["O", "2i", 0.0504, 0.9769, 0.3464], ["O", "2i", 0.3614, 0.067, 0.2561], ["N", "2i", 0.2062, 0.0934, 0.4954], ["N", "2i", 0.4566, 0.1867, 0.3958], ["Cl", "2i", 0.1159, 0.5863, 0.5788]]}}, "measured": ["Measured at an unlisted temperature: a = 6.927 Å, b = 8.613 Å, c = 14.335 Å, α = 83.30°, β = 81.57° and γ = 80.25° (Yuan et al., Acta crystallographica. Section C, Structural chemistry, 2023; COD 2312094). The relaxed volume is 4.5% smaller. In the measured cell, the relaxed fractional coordinates put every atom but H within 0.23 Å of its measured place, and every H within 0.42 Å. A measured place of H is often rough, above all where it was found with X-rays, which hardly see H and put it too near the atom that it is bonded to. One C atom's 2 nearest C in the measured crystal lie at a mean of 1.37 Å, and in the relaxed one the same atoms lie at a mean of 1.40 Å. Either the calculation or the measurement may be at fault, since published coordinates are often much less sure than the cell."], "notes_on_the_results": {"notes": ["DFT reaches this structure both by itself and after a learned potential has taken the relaxation's first steps. No distortion of lower symmetry was looked for, except any that an order of spins or orbitals brings, so the crystal may be unstable against one.", "The strongest bonds, judged by their lengths, form separate C₁₂H₁₀PO₂ and C₅H₆N₂Cl groups, and the shortest contact between those is H–O at 1.53 Å. Between atoms other than H it is O–N at 2.60 Å.", "No moments survive from a start with parallel spins.", "The band gap is indirect, from the zone-boundary point k = (0.5, 0, 0.5) to the zone-boundary point k = (0, 0.5, 0.5). The least direct gap lies at the zone-boundary point k = (0.5, 0.5, 0). Here k is in the reciprocal axes of the conventional cell."]}, "run_times": {"relaxation_and_ground_state": ["The learned potential PET-MAD, first guess at the structure, which DFT may not use (78 atoms): 85 s on 4 vCPUs (AMD EPYC).", "r²SCAN+rVV10 single point, 2 runs (78 atoms, 18 k-points, spin-polarised): 36 to 41 s each on 16 vCPUs (Intel Xeon).", "r²SCAN+rVV10 relaxation, 4 runs (78 atoms): from 22 s (60 k-points, 2 steps) to 95 s (18 k-points, 14 steps) on 16 vCPUs, summing to 3.4 min.", "r²SCAN+rVV10 single point with band energies, 2 runs (78 atoms, 18 k-points): 57 s (bands at 51 k-points) and 58 s (bands at 60 k-points) on 16 vCPUs (Intel Xeon).", "Together these used 1.8 vCPU-hours."]}}